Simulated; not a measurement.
{"formula": "SrAg2SiSe2S2", "space_group": "C2", "property": "large polarons", "method": {"name": "r²SCAN, by Fröhlich's model and Feynman's solution of it, from the band masses, the Born charges and the vibrations at Γ", "program": "dft", "known_error": "In our tests on six simple semiconductors and halides, the electrons' coupling lay within 20% of the value that follows from measurements in five (listed by Devreese, arXiv:cond-mat/0004497) and was half of it in CuCl (whose measured phonon we took from memory), and holes, edges of d or f bands and compounds of Pb, Bi or Po weren't tested."}, "notes": ["Spin–orbit coupling is left out. Where an edge is made of the levels of Se, other than s levels, it can change that carrier's mass severalfold, and the other values change with the mass.", "Masses are in electron masses, at the polar phonons' energy from each band edge, and α is the Fröhlich coupling. The model leaves out short-range forces, which can trap a carrier whatever its α.", "Here k is in the reciprocal vectors of the cell that is given.", "The remaining notes are on the crystal's structure and ground state.", "r²SCAN puts Cu's and Ag's filled d levels too high, so such a compound's gap is typically 0.6 to 1.1 eV too narrow, and can close."], "caution": "Some of these results are doubtful; see the notes after them.", "values": {"electron_frohlich_coupling": 1.21, "electron_polaron_binding_meV": 25, "electron_polaron_mass_m_e": 0.31, "hole_frohlich_coupling": 1.51, "hole_polaron_binding_meV": 31, "hole_polaron_mass_m_e": 0.52, "mean_longitudinal_polar_phonon_meV": 20}, "structure": {"cell": {"a": 10.352, "b": 6.9, "c": 7.039, "beta": 131.32}, "sites": [["Ag", "4c", 0.1958, 0, 0.6815], ["Sr", "2a", 0, 1.0045, 0], ["Si", "2b", 0, 0.4922, 0.5], ["Se", "4c", 0.1583, 0.6876, 0.849], ["S", "4c", 0.1621, 0.3183, 0.4833]], "relaxed_in": "r²SCAN", "starting_structure": "a calculated one from the Open Quantum Materials Database"}, "ground_state": {"method": "r²SCAN", "program": "dft", "energy_above_hull_meV_per_atom": 22, "magnetic_order": "none"}, "notes_on_the_results": {"notes": ["ε∞ is 6.16 and ε₀ is 13.5, and 1/ε∞ − 1/ε₀, as a mean over directions, is 0.0869. The longitudinal polar modes that screen most lie between 10 and 60 meV. One mean stands for them only roughly.", "Electrons, at Γ: the conductivity mass is 0.25, and α uses ⟨√m⟩² = 0.26. Summed over the polar modes, α is 1.21, and with a mean phonon of 20 meV the length √(ħ/2mω) is 27.4 Å. The polaron is bound by 24.5 meV, and its mass is 0.31.", "Holes, at the zone-boundary point k = (1, 0, 0): the conductivity mass is 0.39, and α uses ⟨√m⟩² = 0.40. Summed over the polar modes, α is 1.51, and with a mean phonon of 20 meV the length √(ħ/2mω) is 21.8 Å. The polaron is bound by 30.8 meV, and its mass is 0.52.", "With so narrow a calculated gap, ε∞ and a light band's mass can be far off, and the polarons' values with them."]}, "run_times": {"this_property": ["r²SCAN DFPT Γ-point phonons, permittivity and Born charges with their ground state (8 atoms, 5×5×5 k-mesh, further k-points of its own for the field's response): 58 s on 16 vCPUs (AMD EPYC).", "r²SCAN single point with band energies, 2 runs (8 atoms, 5×5×5 k-mesh, bands at 105 k-points): 32 to 33 s each on 4 vCPUs (AMD EPYC).", "Together these used 20 vCPU-minutes."]}}